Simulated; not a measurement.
{"formula": "CuMgMn3O8", "space_group": "Cm", "property": "magnetic ordering temperature, exchange couplings and magnons", "method": {"name": "r²SCAN+U (U = 3 eV on Cu and 1.7 eV on Mn) fit to collinear orders' energies, with a classical Monte Carlo", "program": "The DFT code and UppASD 6.0.2", "known_error": "On oxides and fluorides with a U it was mostly too low, and came within a quarter of the measured ordering temperature for 7 of 9 in our first test but only 1 of 11 in a second, where it gave 0.1 to 2 times the measured one, and it was far too high for a ferromagnetic iodide."}, "notes": ["These values belong to the calculated collinear order, which may well not be the real one, and another order would have others.", "The couplings are from the energies of collinear orders, with the relaxed crystal held. 25 runs were made, in cells of up to 26 atoms. The k-meshes have 32 to 64 points.", "Without a U, this fit gave KCuF₃ five times its measured temperature, so with spins on Cu its temperatures may be far too high.", "The Curie–Weiss temperature is much rougher than an ordering temperature, and can have the wrong sign where couplings compete.", "A coupling's neighbours are the number of such pairs that an atom of its first site has, on average.", "With a U the couplings and magnons may still be too strong. Classical spins order too low, which can hide that in the temperature.", "An element's sites are numbered as they come in the structure.", "The remaining notes are on the crystal's structure and ground state.", "In our tests on ten oxides and oxychlorides of divalent Cu, the gap in r²SCAN with a U missed measured ones by 0.4 eV on average, and was from 1.0 too narrow to 0.4 too wide.", "r²SCAN+U can choose the wrong magnetic order, or give one to a crystal that really has none.", "Where Cu is beyond divalent, the gap and the moments can be false: r²SCAN with a U gave both to LaCuO₃, whose films are paramagnetic metals (Wang et al., arXiv:2504.07369, 2025)."], "caution": "Some of these results are doubtful; see the notes after them.", "structure": {"cell": {"a": 10.604, "b": 5.734, "c": 5.742, "beta": 126.61}, "sites": [["Cu", "2a", 0, 0, 0], ["Mg", "2a", 0.3848, 0, 0.6396], ["Mn", "2a", 0.998, 0, 0.4885], ["Mn", "4b", 0.2504, 0.2553, 0.9967], ["O", "2a", 0.2609, 0, 0.2226], ["O", "2a", 0.2305, 0, 0.7449], ["O", "2a", 0.7744, 0, 0.2471], ["O", "2a", 0.731, 0, 0.771], ["O", "4b", 0.0222, 0.2255, 0.765], ["O", "4b", 0.4697, 0.2771, 0.2239]], "relaxed_in": "r²SCAN+U (U = 3 eV on Cu and 1.7 eV on Mn)", "starting_structure": "a calculated one from the Materials Project"}, "values": {"neel_temperature_K": null, "mean_field_temperature_K": null, "curie_weiss_temperature_K": 84, "model_keeps_the_order": null, "magnon_bandwidth_meV": null, "mean_spins_with_what_they_induce_μB": {"Cu": 1.0, "Mn1": 3.0, "Mn2": 3.0}, "chief_couplings": [{"pair": "Mn2–Mn2", "distance_Å": 2.81, "neighbours": 1, "spins": "parallel", "J_meV": 11.2}, {"pair": "Mn2–Mn2", "distance_Å": 2.93, "neighbours": 1, "spins": "parallel", "J_meV": 3.1}, {"pair": "Cu–Mn1", "distance_Å": 2.82, "neighbours": 1, "spins": "opposed", "J_meV": 5.6}, {"pair": "Cu–Mn1", "distance_Å": 2.92, "neighbours": 1, "spins": "parallel", "J_meV": 4.4}, {"pair": "Mn1–Mn2", "distance_Å": 2.83, "neighbours": 2, "spins": "parallel", "J_meV": 14.6}, {"pair": "Mn1–Mn2", "distance_Å": 2.92, "neighbours": 2, "spins": "opposed", "J_meV": 2.2}, {"pair": "Cu–Mn2", "distance_Å": 2.99, "neighbours": 2, "spins": "opposed", "J_meV": -18.9}, {"pair": "Cu–Mn2", "distance_Å": 3.04, "neighbours": 2, "spins": "opposed", "J_meV": -6.3}, {"pair": "Cu–Mn2", "distance_Å": 4.88, "neighbours": 2, "spins": "parallel", "J_meV": -1.2}]}, "ground_state": {"method": "r²SCAN+U", "program": "dft", "energy_above_hull_meV_per_atom": 63, "magnetic_order": "antiferromagnetic"}, "notes_on_the_results": {"notes": ["They are fitted to E = −Σ J e·e over pairs of unit vectors, so a positive J favours parallel spins. There are 16 couplings, out to 5.1 Å, which take in those of longer bonds. Of the couplings, 7 are too small to tell from none, and taken as none. The fit has no separate term for one bond within that reach, at 5.13 Å, so its coupling is either missing or taken in by others. The fit misses the energies by 1.1 meV per spin, where those energies span 43 meV per spin. So large a misfit could hide weak couplings that matter, so the results are rough.", "All of one atom's couplings add up to: Cu +46.7, Mn1 +23.6, Mn2 +50.6 meV. In such a sum each counts as positive where it favours this order. In the model, parallel spins lie 20 meV per spin above this order, with the structure held.", "Cooled in UppASD, the model ends in another collinear order, 1.2 meV per spin below this order. That gain is 5.3% of the cooled state's energy. In that state the Mn1–Mn2 pairs at 2.92 Å that are opposed in this order have a mean cosine of +1.00, and the Cu–Mn1 pairs at 2.92 Å that are parallel in this order have a mean cosine of −1.00. The gain is under twice what the fit misses its own energies by, so it doesn't show which state is really lower.", "In a classical Monte Carlo (UppASD) the cooled state orders at 75 K, against 187 K in mean field. Since that state isn't the collinear order that was calculated, neither of its temperatures is given as a value. In one direction the order has next to no stiffness, so the Monte Carlo's figure depends much on the shape of the sample that was simulated, and isn't given as a value.", "With the same couplings, quantum spins that all had one S would have mean-field and Curie–Weiss temperatures (S + 1)/S times as large as these classical ones. But the model's moments differ in size, and if the real spins do too, no such factor holds.", "The remaining notes are on the crystal's structure and ground state.", "Another structure of this formula, one from the Materials Project in space group C2/m, lies 6 meV per atom below the crystal.", "In rougher runs, whose k-points may differ, another magnetic order lies only 1.7 meV per Cu or Mn atom above the one that is given, and has a gap in r²SCAN+U that is about 0.4 eV narrower."]}, "run_times": {"this_property": ["r²SCAN+U single point, 15 runs (spin-polarised): from 17 s (13 atoms, 4×4×4 k-mesh) to 44 s (26 atoms, 32 k-points) on 4 vCPUs (AMD EPYC), summing to 6.5 min.", "r²SCAN+U single point, 10 runs (26 atoms, 36 k-points, spin-polarised): 11 to 26 s each on 16 vCPUs, summing to 2.8 min.", "UppASD, classical Heisenberg Monte Carlo temperature scan with the model's ground state (8 spins and 28 couplings per cell, supercells of some thousands of spins): 32 s on 16 vCPUs (AMD EPYC).", "Together these used 79 vCPU-minutes."]}}